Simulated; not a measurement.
{"formula": "Ba5Sn2Te2", "space_group": "Cmce", "property": "electric field gradients and quadrupole couplings", "method": {"name": "r²SCAN+rVV10", "program": "dft", "known_error": "In our tests on 74 crystals, 83 quadrupole couplings of various elements lay typically 10% from the measured ones, and within 25% four times in five, though small ones can be far off."}, "notes": ["The gradients are for atoms at rest. Vzz is the tensor's principal value of largest size. A coupling is the size of eQVzz/h, for the isotope's tabulated quadrupole moment Q (Stone, IAEA, INDC(NDS)-0833, 2021). A site's number counts its element's sites in the structure's order.", "Spin–orbit coupling is left out, which can move the gradients at and beside Sn and Te. In our tests it moved some heavy elements' by next to nothing, and Bi's in Bi₂Se₃ by over half.", "The remaining notes are on the crystal's structure and ground state.", "Without spin–orbit coupling, a narrow gap in r²SCAN+rVV10 of a compound of Sb, Te, Hg or Tl can be too wide as well as too narrow."], "values": {"sites": {"Ba1": {"Vzz_1e21_V_per_m2": 6.58, "asymmetry": 0.1, "Vzz_axis": "along a (towards a neighbouring Te)", "isotope": "137Ba", "quadrupole_coupling_size_MHz": 37.5, "highest_NQR_line_MHz": 18.8}, "Ba2": {"Vzz_1e21_V_per_m2": 3.38, "asymmetry": 0.48, "Vzz_axis": "at 75° to its shortest bond (to Te)", "isotope": "137Ba", "quadrupole_coupling_size_MHz": 19.3, "highest_NQR_line_MHz": 10.0}, "Sn": {"Vzz_1e21_V_per_m2": 20.9, "asymmetry": 0.13}, "Te": {"Vzz_1e21_V_per_m2": 0.68, "asymmetry": 0.65}}}, "structure": {"cell": {"a": 17.668, "b": 9.13, "c": 9.142}, "sites": [["Ba", "4a", 0, 0, 0], ["Ba", "16g", 0.1373, 0.1723, 0.331], ["Sn", "8f", 0, 0.1161, 0.6157], ["Te", "8d", 0.203, 0, 0]], "relaxed_in": "r²SCAN+rVV10", "starting_structure": "a guess, made by putting other elements into another crystal's structure, and relaxing or resizing it with learned potentials"}, "ground_state": {"method": "r²SCAN+rVV10", "program": "dft", "energy_above_hull_meV_per_atom": 0, "magnetic_order": "none"}, "run_times": {"this_property": ["r²SCAN+rVV10 single point with electric field gradients (18 atoms, 72 k-points): 20 s on 16 vCPUs (AMD EPYC)."]}}